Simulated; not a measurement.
{"formula": "TiNiSi", "space_group": "Pnma", "property": "dilute substitutional solute", "of": {"solute": "P"}, "method": {"name": "r²SCAN supercell, relaxed in a fixed cell and corrected for its strain", "program": "dft", "known_error": "In pure non-magnetic metals, plain r²SCAN missed 22 measured heats of solution by 0.13 eV on average and up to 0.5, 32 changes of volume by 0.6 Å³ and up to 3.8, with transition metals' the worst, and 18 bindings with a vacancy by 0.07 eV and up to 0.2, and all three heats at saturation were 0.3 to 0.7 eV too high; no compound was checked."}, "notes": ["One atom of P took the place of one of Si or Ni or Ti in a supercell of 48 atoms that repeats every 9.3 Å, and the atoms were relaxed in the fixed cell. Each of three unlike sites was calculated."], "caution": "The crystal's structure or ground state is in some doubt; see the notes after the results.", "structure": {"cell": {"a": 6.128, "b": 3.642, "c": 6.967}, "sites": [["Ti", "4c", 0.0218, 0.25, 0.1814], ["Ni", "4c", 0.1401, 0.25, 0.5603], ["Si", "4c", 0.2667, 0.25, 0.8787]], "relaxed_in": "r²SCAN", "starting_structure": "a measured one from the Crystallography Open Database"}, "values": {"replaces": "Si", "heat_of_solution_from_its_element_eV": -2.69, "chemical_potential_of_the_replaced_atom_for_that_heat_from_its_element_eV": -1.8, "heat_of_solution_at_saturation_eV": -0.1, "change_of_volume_Å3_per_solute_atom": -2.1}, "ground_state": {"method": "r²SCAN", "program": "dft", "energy_above_hull_meV_per_atom": 0, "magnetic_order": "none"}, "notes_on_the_results": {"notes": ["Its heat of solution on Si is −2.69 eV, counted from black P (space group Cmce; measured enthalpies usually start from red P or else from white P, which lies higher), so dissolving it gives off heat. That is for the growth of the host that favours the solute most, with a chemical potential, counted from the element at 0 K, of −1.80 eV for Si, in equilibrium with solid TiNi from the Materials Project. The heat would be 0.54 eV on Ni and 2.07 eV on Ti, in the growth that favours each. So those differences needn't be site preferences. The P prefers the site of Si to that of Ni by 3.64 eV where the host is grown poorest in Si, the site of Si to that of Ni by 1.56 eV where it is poorest in Ni, and the site of Si to that of Ni by 1.75 eV where it is poorest in Ti. At saturation the heat on Si is −0.10 eV, with chemical potentials, counted from the elements at 0 K, of −1.07 eV for P and −0.28 eV for Si, in equilibrium with solid TiNiP from the Materials Project. With little or no cost even then, it may dissolve far beyond the dilute limit, or form a compound that isn't listed.", "With the P on Si, relaxing moves the nearest atoms: 4 Ni by 0.03 Å inwards; 5 Ti by 0.02 Å inwards on average. The P ends 0.02 Å off the site, and as nearest neighbours has 4 Ni at 2.27 to 2.32 Å and 5 Ti at 2.55 to 2.60 Å. By the cell's stress and the host's bulk modulus, each atom of P would shrink the crystal by 2.1 Å³, or 16% of a mean atom's volume. This state has no moments, and no run started with one on the solute.", "On Ni the P would change the volume by +2.7 Å³, ends 0.50 Å off the site, and has 4 Si at 2.30 to 2.69 Å and 5 Ti at 2.51 to 2.66 Å. On Ti it would change the volume by +3.0 Å³, ends 0.73 Å off the site, and has 1 Ni at 2.30 Å, 3 Si at 2.36 Å and 2 Ti at 2.61 Å.", "No site between the atoms was calculated. Each cell was relaxed again after the P had been pushed 0.3 Å off its place, so that no symmetry could hold it. That gained no more than 0.02 eV. A lower form may still have been missed. Zero-point motion and the entropy of vibrations are left out.", "The remaining notes are on the crystal's structure and ground state.", "Learned potentials relaxed some other structures of this formula and put them higher, and DFT didn't calculate them, so one may still be lower."]}, "run_times": {"this_property": ["Choice of a supercell: 2 s on 16 vCPUs (Intel Xeon).", "r²SCAN single point (12 atoms, 980 k-points): 22 s on 4 vCPUs (AMD EPYC).", "r²SCAN single point, 8 runs: from 10 s (12 atoms, 980 k-points) to 1.8 min (48 atoms, 245 k-points) on 16 vCPUs (AMD EPYC), summing to 7.9 min.", "r²SCAN relaxation in a fixed cell, 9 runs (48 atoms, 3×3×3 k-mesh): from 20 s (4 steps) to 51 s (5 steps) on 16 vCPUs (AMD EPYC), summing to 5.5 min.", "Together these used 3.6 vCPU-hours.", "Its runs, timed or not, include those on the perfect crystal, but not any shared ones behind its elements' energies and its competing phases."]}}